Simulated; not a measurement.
{"formula": "Sr2ScSbO6", "space_group": "P2_1/c", "property": "point defect", "of": {"defect": "La on Sr's site"}, "method": {"name": "HSE06 supercell at one k-point, with the atoms held where r²SCAN left them after a search in PBEsol, and corrected for its size", "program": "VASP 6.6.1, with our DFT code for the band gap and the permittivities, and pydefect 0.10.1 for the correction"}, "notes": ["Charges from +1 to −1 were calculated, in a supercell of 80 atoms whose images lie 11.4 Å apart. There, at one mean-value k-point, away from Γ, VASP relaxed eleven defect structures with PBEsol, and then, with r²SCAN, the best at each charge that the defect held. A relaxation stops, often at its first step in the second functional, once it is predicted to gain under 4 meV more in the first or 8 meV in the second, and that gain is counted. One that runs out of steps may have up to 50 meV left. The size correction (after Kumagai and Oba) uses a static permittivity of 18 to 21 by axis.", "Where La has a partly filled d or f shell, its levels are less sure, since its structures and spins come from semilocal functionals, and a hybrid too can misplace such a shell.", "This La has its usual valence at a charge of +1, so at −1 the last electrons may be trapped on the host's atoms beside it. Only the nearest neighbours are listed, so longer bonds may be left out.", "The remaining notes are on the crystal's structure and ground state.", "The gap in r²SCAN is typically 20 to 30% too narrow, by our tests."], "caution": "Some of these results are doubtful; see the notes after them.", "values": {"host_band_gap_eV": 5.71, "stable_charges": null, "transition_levels": [{"charges": "+1/-1", "above_valence_band_eV": null, "below_conduction_band_eV": null}]}, "structure": {"cell": {"a": 5.7, "b": 5.689, "c": 9.848, "beta": 125.3}, "sites": [["Sr", "4e", 0.254, 0.0167, 0.7503], ["Sc", "2a", 0, 0, 0], ["Sb", "2d", 0.5, 0, 0.5], ["O", "4e", 0.2001, 0.0074, 0.2568], ["O", "4e", 0.2641, 0.7212, 0.0296], ["O", "4e", 0.3098, 0.2333, 0.0297]], "relaxed_in": "r²SCAN", "starting_structure": "a calculated one from the Materials Project"}, "ground_state": {"method": "r²SCAN", "program": "our DFT code", "energy_above_hull_meV_per_atom": 0, "magnetic_order": "none"}, "notes_on_the_results": {"notes": ["VASP then ran HSE06 on four of the defect's structures and on the perfect cell, with the atoms held. Those are the states that were stable in r²SCAN or might become so, with any other spin that lay lowest in PBEsol but that neither of the two could hold, and the hybrid hasn't tested any other charge. The valence-band top is the perfect cell's highest level, moved by r²SCAN's step from its k-point to the true top, and the gap of 5.7 eV is HSE06's by our DFT code. These values leave out spin–orbit coupling, which hardly changes the ground state's gap.", "As the Fermi level rises through the gap, the defect's charge seems to go from +1 to −1. (+1/−1) isn't settled: at a charge of 0, the study in r²SCAN, with self-interaction taken out, traps its electron, and the hybrid binds it less than that study does, and by under 0.6 eV if at all, on a structure from that study. Whatever that state's energy, the charges +1 and −1 cross 4.79 eV above the valence-band top and 0.91 eV below the conduction-band bottom, so the donor level is at least that deep. The charge of −1 may not be stable at all, since the state at a charge of 0 may lie lower.", "Counting from the valence-band top, the study from r²SCAN's energies, in the same gap, has (+1/0) at 4.77 eV; (0/−1) at 4.81 eV. That study's energy at a charge of 0 isn't plain r²SCAN's, whose self-interaction tends to spread a carrier. The trapped electron's energy is taken from its orbital, as calculated in the same structure without that carrier. Not all of that study's levels are settled.", "At a charge of +1, it has 9 O at 2.47 to 2.97 Å, where Sr had 9 O at 2.55 to 3.00 Å. At a charge of −1, it has 9 O at 2.29 to 3.00 Å, where Sr had 9 O at 2.55 to 3.00 Å.", "With self-interaction taken out, the study in r²SCAN traps an electron 0.93 eV from the conduction-band bottom, at a charge of 0. Methods can differ by half an eV or more on such a carrier, even on one structure.", "These further numbers aren't settled. A state at a charge of 0 isn't counted, since a carrier is bound less than in r²SCAN with its self-interaction taken out. If it is counted, then by HSE06's own states, at +1, 0 and −1, the metastable (+1/0) lies 0.52 eV below the conduction-band bottom.", "HSE06 often makes so wide a gap too narrow, by a few tenths of an eV or, in the widest, by over 2 eV, so levels may lie further from one edge or both than is given, and one just inside the true gap may be missed."], "on_the_method": {"known_error": "Twenty donors' levels were 0.13 eV from measured ones on average, but the eight deeper than 0.1 eV were 0.3 off and the worst 1.2."}}, "run_times": {"this_property": ["Our DFT code, r²SCAN single point (20 atoms, 36 k-points): 11 s on 4 vCPUs (Intel Xeon 6975P-C).", "Our DFT code, HSE06 single point with band energies (20 atoms, 24 k-points, bands at 3 k-points): 95 s on 16 vCPUs (Intel Xeon).", "Our DFT code, r²SCAN single point with band energies (20 atoms, 80 k-points, bands at 4 k-points): 30 s on 4 vCPUs (Intel Xeon).", "Our DFT code, r²SCAN DFPT Γ-point phonons, permittivity and Born charges with their ground state (20 atoms, 36 k-points, further k-points of its own for the field's response): 43 s on 16 vCPUs (AMD EPYC).", "pydefect, finite-size charge corrections, 18 runs: 2 to 3 s each on 4 vCPUs, summing to 38 s.", "Its runs, timed or not, include those on the perfect crystal, and the semilocal search for the defect's structures."]}}